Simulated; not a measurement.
{"formula": "Fr4NpF10", "space_group": "I4/m", "property": "relaxed structure and formation energy", "method": {"name": "r²SCAN+U (U = 1 eV on Np)", "program": "dft", "known_error": "On 18 oxides and halides of Np and Pu in our tests, each left out of the fit of its elements' energies, it missed measured formation enthalpies by 0.04 eV per atom on average, but, partly against estimated enthalpies, it put some halides 0.05 to 0.27 too low."}, "notes": ["DFT took every step of the relaxation. No distortion of lower symmetry was looked for, except any that an order of spins or orbitals brings, so the crystal may be unstable against one.", "The values with spin–orbit coupling rest on a further run, with no atom moved and the spins started along c. All the others leave it out.", "The hull is built from a list of measured and predicted phases of these elements, in the same method. Most of those were relaxed by a learned potential and then loosely by DFT, which in a few left the potential's cell as it was.", "The energies of the metals with a U, and of O₂, F₂ and Cl₂, each have a shift that is fitted to measured formation enthalpies.", "In our tests on halides, partly against estimated enthalpies, the method favoured trivalent Np too much, by up to 0.25 eV per atom, which bears on the energy above the hull.", "A label such as F1 counts that element's sites, in the structure's order.", "The formation energy is relative to bcc Fr (a calculated form, as the solid has never been made), Np's fitted energy and F₂'s fitted energy.", "Our list of phases has no other structure of this formula, so none was compared.", "Nearly all the compounds of Fr from which the hull is built are copies of like elements' compounds, so a missing competing phase is likelier than usual.", "The moments on neptunium are the spins alone, without the orbital moment, which opposes the spin and is usually as large or larger. The real moments on neptunium, and their order, may be quite different, or they may vanish.", "Francium and neptunium have no stable isotopes, so this crystal is radioactive.", "The formation energy isn't corrected for spin–orbit coupling.", "In our tests on NpO₂ and PuO₂, the gap in r²SCAN+U was 0.9 to 1.4 eV too narrow (against the measured gaps in McCleskey et al., J. Appl. Phys. 113, 013515, 2013).", "With spin–orbit coupling a gap in r²SCAN+U is usually too narrow, so it needn't be nearer the real one than the gap without.", "r²SCAN+U can choose the wrong magnetic order, or give one to a crystal that really has none."], "caution": "Some of these results are doubtful; see the notes after them.", "values": {"formation_energy_eV_per_atom": -3.026, "energy_above_hull_meV_per_atom": 0, "band_gap_eV": 0.55, "gap_is_direct": true, "least_direct_gap_eV": 0.55, "density_g_per_cm3": 5.88, "volume_Å3_per_atom": 24.83, "magnetic_order": "ferromagnetic", "kind_of_order_is_decided_in_this_method": false, "net_moment_μB_per_formula_unit": 1.0, "band_gap_with_spin_orbit_eV": 0.41, "dimensions_of_bonding": 3, "is_polar": false, "nearest_neighbours_Å": {"Np–F": 2.12, "Fr–F": 2.85}, "neighbours": {"Fr": "8 F at 2.85 to 3.29 Å", "Np": "8 F at 2.12 Å [NpF₈ cube]", "F1": "4 Fr at 2.85 Å", "F2": "1 Np at 2.12 Å and 3 Fr (1 at 3.19, 1 at 3.27 and 1 at 3.29 Å)"}, "lowest_mixture_of_other_formulas": [{"formula": "Fr2NpF7", "space_group": "C2/c", "share_of_atoms": 0.667, "formation_energy_eV_per_atom": -3.376, "structure_is_by_analogy": true}, {"formula": "FrF2", "space_group": "I4/mmm", "share_of_atoms": 0.2, "formation_energy_eV_per_atom": -2.006, "structure_is_by_analogy": true}, {"formula": "FrF", "space_group": "Fm-3m", "share_of_atoms": 0.133, "formation_energy_eV_per_atom": -2.771, "structure_is_by_analogy": true}], "energy_above_that_mixture_meV_per_atom": -4}, "structure": {"cell": {"a": 10.394, "c": 6.893}, "sites": [["Fr", "8h", 0.1966, 0.4046, 0], ["Np", "2a", 0, 0, 0], ["F", "4d", 0, 0.5, 0.25], ["F", "16i", 0.0783, 0.1473, 0.1776]], "relaxed_in": "r²SCAN+U (U = 1 eV on Np)", "before_relaxation": {"source": "a guess, made by putting other elements into another crystal's structure, with its cell estimated from like compounds, by learned potentials and a fit to DFT's volumes", "space_group": "I4/m", "cell": {"a": 10.624, "c": 6.884}, "sites": [["Fr", "8h", 0.1908, 0.4063, 0], ["Np", "2a", 0, 0, 0], ["F", "4d", 0, 0.5, 0.25], ["F", "16i", 0.0803, 0.1459, 0.1818]]}}, "notes_on_the_results": {"notes": ["The lowest orders that were compared lie within 1 meV per magnetic atom of each other, so in this method the crystal would order only below about 10 K, if at all, unless other pairs of spins couple more strongly.", "The relaxed crystal is itself among the listed phases, one built by analogy with a form of Cs₄NpF₁₀.", "The magnetic order is undecided, since the lowest states are too close to rank with confidence.", "Occupations of the f shells' natural orbitals, out of 1 for each spin, with U = 1 eV on Np: Np, majority 0.99, 0.29, 0.26, 0.21 × 2, 0.14 × 2 and minority 0.25, 0.19 × 2, 0.18, 0.11 × 2, 0.08. These 5f orbitals are found without spin–orbit coupling, which would mix them, so the real states are combinations of them.", "The electrons with a U may settle in several states, and this is the lowest that a search found in this cell.", "The band gap is direct, at a point near k = (0, 0, 0.28). Both edges of the gap belong to the majority spin. The valence bands are as high at a point near k = (0, 0, 0.44), to within 0.01 eV. Here k is in the reciprocal axes of the conventional cell.", "Spin–orbit coupling changes the gap by at most a third, and on average narrows the direct gaps by under a third of the least one, so the bands are taken not to be inverted by it."]}, "run_times": {"relaxation_and_ground_state": ["r²SCAN+U single point, 7 runs: from 29 s (15 atoms, 32 k-points, light settings) to 2.2 min (15 atoms, 32 k-points, spin-polarised) on 4 vCPUs (Intel Xeon), summing to 8.8 min.", "r²SCAN+U single point, 6 runs (spin-polarised): from 37 s (30 atoms, 16 k-points, light settings) to 5.6 min (15 atoms, 32 k-points) on 16 vCPUs, summing to 9.8 min.", "r²SCAN+U search for the lowest filling of the orbitals, 2 runs (15 atoms, 3×3×3 k-mesh, spin-polarised, light settings): 38 s to 14 min each on 4 vCPUs (Intel Xeon).", "r²SCAN+U relaxation (15 atoms, 45 k-points, spin-polarised, 7 steps): 1.9 min on 16 vCPUs (Intel Xeon).", "r²SCAN+U single point with band energies, 3 runs (15 atoms, spin-polarised): from 33 s (32 k-points, bands at 19 k-points) to 1.7 min (108 k-points, bands at 65 k-points) on 16 vCPUs (Intel Xeon), summing to 3.4 min.", "r²SCAN+U+SOC single point with band energies, 2 runs (15 atoms, 32 k-points): 4.1 min (bands at 19 k-points) and 8.4 min (with a search for the band edges over many further k-points) on 16 vCPUs (Intel Xeon).", "Together these used 8.9 vCPU-hours."]}}